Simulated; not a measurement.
{"formula": "Sc2NpO6", "space_group": "P4_2/mnm", "property": "effective masses", "method": {"name": "r²SCAN without spin–orbit coupling or phonons, as the bare bands' conductivity masses, averaged over each edge's carriers at 300 K", "program": "The DFT code and BoltzTraP2 26.3.1"}, "notes": ["A carrier's mass is the harmonic mean over directions.", "The distance to the next band is the least at one k-point, among the states within 0.1 eV of the edge.", "The masses are averaged over magnetic domains.", "The moments are held in their order, which a real crystal may have lost at 300 K. Another order, even of nearly the same energy, can halve or double a heavy mass.", "Values are capped at 50 mₑ. A heavier mass is only rough, and the interpolation's noise can make it far too light.", "In reality an actinide's 5f bands are much changed by spin–orbit coupling and by correlation, which are left out, so the figures for any edge that is made of them are only a rough guide.", "The remaining notes are on the crystal's structure and ground state.", "A partly filled 5f shell has several states in r²SCAN, and a calculation can end in one that is up to 0.1 eV per atom above the lowest, with another gap and another ranking of the magnetic orders.", "The ground state's moments on neptunium are the spins alone, without the orbital moments that spin–orbit coupling brings. The real moments on neptunium, and their order, may be quite different, or they may vanish.", "r²SCAN puts the filled 5f levels of neptunium too high and the empty ones too low, so the real gap may be much wider than r²SCAN's, as it was by 1.5 to 2 eV in our tests of three dioxides.", "With spin–orbit coupling a gap in r²SCAN is usually too narrow, so it needn't be nearer the real one than the gap without.", "r²SCAN can choose the wrong magnetic order, or give one to a crystal that really has none."], "caution": "Some of these results are doubtful; see the notes after them.", "values": {"electron_mass_mₑ": 18, "electron_masses_by_direction_mₑ": {"in the ab plane": 18, "along c": 16}, "electron_density_of_states_mass_mₑ": 19, "effective_density_of_conduction_states_at_300_K_per_cm3": 2e+21, "distance_to_the_next_conduction_band_of_its_spin_eV": 0.0, "hole_mass_mₑ": "over 50", "hole_masses_by_direction_mₑ": {"in the ab plane": "over 50", "along c": "over 50"}, "hole_density_of_states_mass_mₑ": 30, "effective_density_of_valence_states_at_300_K_per_cm3": 4.2e+21, "distance_to_the_next_valence_band_of_its_spin_eV": 0.0}, "structure": {"cell": {"a": 4.852, "c": 9.748}, "sites": [["Sc", "4e", 0, 0, 0.3352], ["Np", "2a", 0, 0, 0], ["O", "4f", 0.3034, 0.3034, 0], ["O", "8j", 0.3092, 0.3092, 0.337]], "relaxed_in": "r²SCAN", "starting_structure": "a calculated one from the Alexandria database"}, "ground_state": {"method": "r²SCAN", "program": "dft", "energy_above_hull_meV_per_atom": 0, "magnetic_order": "antiferromagnetic"}, "notes_on_the_results": {"notes": ["Holes: 130 mₑ in the ab plane and 1300 along c, with a harmonic mean of 190. Their density-of-states mass, with all bands and valleys, is 30.3 mₑ. At the edge's own wavevector, the next band of its spin lies 0.01 eV lower. Among the states within 0.1 eV of the edge, that vertical distance falls to zero.", "The gap of these bands, 2.08 eV, is well under HSE06's, 3.73, so their edges may be other states than the real ones, or have other shapes.", "The magnetic cell is twice as large as the crystal's primitive cell. That folds the bands, so the next band can be the same one, brought from another wavevector.", "The remaining notes are on the crystal's structure and ground state.", "The ground state's band edges weren't searched for again with spin–orbit coupling, so its gap with that may be too wide."], "on_the_method": {"known_error": "We have no test on magnets or on bands as narrow as its electrons' and holes', whose masses depend strongly on the functional, and whose real carriers often hop as small polarons."}}, "run_times": {"this_property": ["r²SCAN single point with band energies, 8 runs (36 atoms, 96 k-points, spin-polarised): from 67 s (bands at 1 k-point) to 9.8 min (bands at 160 k-points) on 16 vCPUs, summing to 34 min.", "BoltzTraP2, band interpolation and Boltzmann transport (36 atoms, 34 bands, 218 irreducible k-points): 9 s on 4 vCPUs (Intel Xeon).", "Together these used 9.1 vCPU-hours."]}}